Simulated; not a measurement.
{"formula": "Mn2ZrTaO8", "space_group": "Cmmm", "property": "relaxed structure and formation energy", "method": {"name": "r²SCAN+U (U = 1.7 eV on Mn)", "program": "dft", "known_error": "On oxides and halides with a U in our tests, it missed measured formation enthalpies by 0.03 eV per atom and volumes by 1% on average. Its competing phases and elements may have used any of our builds. Put on one zero, their energies agreed within 0.13 meV per atom in nine of ten, but about one magnetic run in fifty ended in another state."}, "notes": ["A learned potential took the relaxation's first steps, and DFT finished it. No distortion of lower symmetry was looked for, except any that an order of spins or orbitals brings, so the crystal may be unstable against one.", "The values with spin–orbit coupling rest on a further run, with no atom moved and the spins started along c. All the others leave it out.", "The hull is built from a list of measured and predicted phases of these elements, in the same method. Most of those were relaxed by a learned potential and then loosely by DFT, which in a few left the potential's cell as it was.", "The energies of the metals with a U, and of O₂, F₂ and Cl₂, each have a shift that is fitted to measured formation enthalpies.", "The states at the Fermi level are averaged over about 0.1 eV.", "A label such as O1 counts that element's sites, in the structure's order.", "Our list of phases has no other structure of this formula, so none was compared.", "r²SCAN+U can choose the wrong magnetic order, or give one to a crystal that really has none."], "caution": "Some of these results are doubtful; see the notes after them.", "structure": {"cell": {"a": 6.55, "b": 6.656, "c": 6.116}, "sites": [["Mn", "4k", 0, 0, 0.2508], ["Zr", "2b", 0.5, 0, 0], ["Ta", "2c", 0.5, 0, 0.5], ["O", "4g", 0.1813, 0, 0], ["O", "4h", 0.191, 0, 0.5], ["O", "8n", 0, 0.3021, 0.2618]], "relaxed_in": "r²SCAN+U (U = 1.7 eV on Mn)", "before_relaxation": {"source": "a calculated one from the Alexandria database", "space_group": "Cmmm", "cell": {"a": 6.643, "b": 6.779, "c": 6.197}, "sites": [["Mn", "4k", 0, 0, 0.2512], ["Zr", "2b", 0.5, 0, 0], ["Ta", "2c", 0.5, 0, 0.5], ["O", "4g", 0.1826, 0, 0], ["O", "4h", 0.1925, 0, 0.5], ["O", "8n", 0, 0.3039, 0.2627]]}}, "values": {"formation_energy_eV_per_atom": -2.697, "energy_above_hull_meV_per_atom": 79, "band_gap_eV": 0.0, "states_at_fermi_level_per_eV_per_atom": 0.15, "unenhanced_sommerfeld_coefficient_mJ_per_K2_per_mol_of_atoms": 0.36, "density_g_per_cm3": 6.35, "volume_Å3_per_atom": 11.11, "magnetic_order": "antiferromagnetic", "kind_of_order_is_decided_in_this_method": true, "net_moment_μB_per_formula_unit": 0.0, "formation_energy_with_spin_orbit_eV_per_atom": -2.696, "band_gap_with_spin_orbit_eV": 0.0, "states_at_fermi_level_with_spin_orbit_per_eV_per_atom": 0.15, "dimensions_of_bonding": 3, "is_polar": false, "nearest_neighbours_Å": {"Mn–O": 1.94, "Ta–O": 1.96, "Zr–O": 2.07}, "neighbours": {"Mn": "6 O (2 at 1.94, 2 at 1.97 and 2 at 2.01 Å) [MnO₆ octahedron, angles 75 to 103°]", "Zr": "6 O (4 at 2.07 and 2 at 2.09 Å) [ZrO₆ octahedron, angles 79 to 101°]", "Ta": "6 O (4 at 1.96 and 2 at 2.02 Å) [TaO₆ octahedron, angles 84 to 96°]", "O1": "2 Mn at 1.94 Å and 1 Zr at 2.09 Å", "O2": "2 Mn at 1.97 Å and 1 Ta at 2.02 Å", "O3": "1 Ta at 1.96 Å, 1 Mn at 2.01 Å and 1 Zr at 2.07 Å"}, "shortest_distances_of_other_pairs_Å": {"Mn–Mn": 3.05, "Zr–Ta": 3.06, "Mn–Ta": 3.61, "Mn–Zr": 3.62}, "lowest_mixture_of_other_formulas": [{"formula": "MnTaO4", "space_group": "P-1", "share_of_atoms": 0.5, "formation_energy_eV_per_atom": -2.714, "structure_is_from": "the Materials Project"}, {"formula": "MnO2", "space_group": "P4_2/mnm", "share_of_atoms": 0.25, "formation_energy_eV_per_atom": -1.836, "structure_is_from": "the Materials Project"}, {"formula": "ZrO2", "space_group": "P2_1/c", "share_of_atoms": 0.25, "formation_energy_eV_per_atom": -3.841, "structure_is_from": "the Materials Project"}], "energy_above_that_mixture_meV_per_atom": 79}, "notes_on_the_results": {"notes": ["Through its 6 O, Mn shares edges with 2 Mn, and corners with 4 Zr and 4 Ta. Through its 6 O, Zr shares edges with 2 Ta, and corners with 8 Mn. Through its 6 O, Ta shares edges with 2 Zr, and corners with 8 Mn.", "The formation energy is relative to Mn's fitted energy, ω-Zr (not its usual form), bcc Ta and O₂'s fitted energy.", "Occupations of the d shells' natural orbitals, out of 1 for each spin, with U = 1.7 eV on Mn: Mn, majority 0.99 × 3, 0.74, 0.48 and minority 0.27, 0.22, 0.09 × 2, 0.08.", "The electrons with a U may settle in several states, and this is the lowest that a search found in this cell.", "Its Fermi level lies about 0.6 eV above a gap of about 0.5 eV, with 1 electron between them for every 12 atoms.", "The crystal comes out as a metal with its U, which suits insulators: a U favours moments, and an order of charges or orbitals that would open a gap can be missed."]}, "run_times": {"relaxation_and_ground_state": ["The learned potential PET-OMat, first guess at the structure, which DFT may not use (12 atoms): 10 s on 4 vCPUs (AMD EPYC).", "r²SCAN+U single point, 8 runs (12 atoms, spin-polarised): from 11 s (72 k-points) to 18 s (180 k-points, light settings) on 4 vCPUs (AMD EPYC), summing to 1.9 min.", "r²SCAN+U single point, 12 runs (spin-polarised): from 9 s (24 atoms, 72 k-points, light settings) to 26 s (12 atoms, 640 k-points) on 16 vCPUs (AMD EPYC), summing to 2.6 min.", "r²SCAN+U search for the lowest filling of the orbitals, 2 runs (12 atoms, 3×3×3 k-mesh, spin-polarised, light settings): 11 to 35 s each on 4 vCPUs (AMD EPYC).", "r²SCAN+U relaxation, 2 runs (12 atoms, 300 k-points, spin-polarised, 6 steps): 22 to 26 s each on 16 vCPUs.", "r²SCAN+U single point with band energies (12 atoms, 640 k-points, bands at 272 k-points, spin-polarised): 36 s on 16 vCPUs (AMD EPYC).", "r²SCAN+U single point with density of states (12 atoms, 180 k-points, 1,440-point k-mesh for the density of states, spin-polarised): 20 s on 16 vCPUs (AMD EPYC).", "r²SCAN+U+SOC single point with density of states (12 atoms, 180 k-points, 1,440-point k-mesh for the density of states): 57 s on 16 vCPUs (AMD EPYC).", "Together these used 96 vCPU-minutes."]}}